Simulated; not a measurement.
{"formula": "NiRu3Ir12", "space_group": "P4/mmm", "property": "relaxed structure and formation energy", "method": {"name": "r²SCAN", "program": "our DFT code", "known_error": "On magnetic metals in our tests, it missed measured formation enthalpies by 0.08 eV per atom and volumes by 2% on average. Its competing phases and elements may have used any of our builds. Put on one zero, their energies agreed within 0.13 meV per atom in nine of ten, but about one magnetic run in fifty ended in another state."}, "notes": ["A learned potential took the relaxation's first steps, and DFT finished it. No distortion of lower symmetry was looked for, except any that an order of spins or orbitals brings, so the crystal may be unstable against one.", "The values with spin–orbit coupling rest on a further run, with no atom moved and the spins started along c. All the others leave it out. In our tests on six compounds, our DFT code and VASP differed by 0.01 eV per atom on average in the coupling's effect on the formation energy.", "The hull is built from a list of measured and predicted phases of these elements, in the same method. Most of those were relaxed by a learned potential and then loosely by DFT, which in a few left the potential's cell as it was.", "In our tests the cohesive energies of 22 transition metals missed by 0.4 eV per atom on average, and a compound carries its elements' errors in proportion.", "The states at the Fermi level are averaged over about 0.1 eV.", "A label such as Ru1 counts that element's sites, in the structure's order.", "The formation energy is relative to ferromagnetic fcc Ni, hcp Ru and fcc Ir.", "Our list of phases has no other structure of this formula, so none was compared.", "r²SCAN can give a metal moments that are too large, or that the real one lacks, and can choose the wrong order."], "structure": {"cell": {"a": 3.813, "c": 15.285}, "sites": [["Ni", "1a", 0, 0, 0], ["Ru", "1b", 0, 0, 0.5], ["Ru", "2g", 0, 0, 0.2453], ["Ir", "1c", 0.5, 0.5, 0], ["Ir", "1d", 0.5, 0.5, 0.5], ["Ir", "2h", 0.5, 0.5, 0.2501], ["Ir", "4i", 0, 0.5, 0.1245], ["Ir", "4i", 0, 0.5, 0.3746]], "relaxed_in": "r²SCAN", "before_relaxation": {"source": "a calculated one from the Alexandria database", "space_group": "P4/mmm", "cell": {"a": 3.845, "c": 15.421}, "sites": [["Ni", "1a", 0, 0, 0], ["Ru", "1b", 0, 0, 0.5], ["Ru", "2g", 0, 0, 0.2455], ["Ir", "1c", 0.5, 0.5, 0], ["Ir", "1d", 0.5, 0.5, 0.5], ["Ir", "2h", 0.5, 0.5, 0.25], ["Ir", "4i", 0, 0.5, 0.1245], ["Ir", "4i", 0, 0.5, 0.3746]]}}, "values": {"formation_energy_eV_per_atom": -0.021, "energy_above_hull_meV_per_atom": 17, "cohesive_energy_eV_per_atom": 6.84, "band_gap_eV": 0.0, "states_at_fermi_level_per_eV_per_atom": 0.85, "unenhanced_sommerfeld_coefficient_mJ_per_K2_per_mol_of_atoms": 2.0, "density_g_per_cm3": 19.94, "volume_Å3_per_atom": 13.89, "magnetic_order": "antiferromagnetic", "kind_of_order_is_decided_in_this_method": true, "net_moment_μB_per_formula_unit": 0.0, "formation_energy_with_spin_orbit_eV_per_atom": -0.031, "band_gap_with_spin_orbit_eV": 0.0, "states_at_fermi_level_with_spin_orbit_per_eV_per_atom": 0.83, "dimensions_of_bonding": 3, "is_polar": false, "nearest_neighbours_Å": {"Ru–Ir": 2.65, "Ir–Ir": 2.69, "Ni–Ir": 2.69}, "neighbours": {"Ni": "12 Ir (8 at 2.69 and 4 at 2.70 Å) [cuboctahedron]", "Ru1 and Ru2": "12 Ir at 2.65 to 2.75 Å [cuboctahedron]", "Ir1": "8 Ir at 2.69 Å and 4 Ni at 2.70 Å [cuboctahedron]", "Ir2 and Ir3": "4 Ru at 2.70 Å and 8 Ir at 2.69 to 2.71 Å [cuboctahedron]", "Ir4": "2 Ru at 2.65 Å, 2 Ni at 2.69 Å and 8 Ir (2 at 2.69, 4 at 2.70 and 2 at 2.71 Å) [cuboctahedron]", "Ir5": "8 Ir (2 at 2.69 and 6 at 2.70 Å) and 4 Ru (2 at 2.70 and 2 at 2.75 Å) [cuboctahedron]"}, "shortest_distances_of_other_pairs_Å": {"Ni–Ru": 3.75, "Ni–Ni": 3.81, "Ru–Ru": 3.81}, "lowest_mixture_of_other_formulas": [{"formula": "RuIr5", "space_group": "Cmmm", "share_of_atoms": 0.75, "formation_energy_eV_per_atom": -0.038, "structure_is_from": "Alexandria"}, {"formula": "NiIr", "space_group": "I4_1/amd", "share_of_atoms": 0.125, "formation_energy_eV_per_atom": -0.021, "structure_is_from": "Alexandria"}, {"formula": "RuIr", "space_group": "Pmma", "share_of_atoms": 0.125, "formation_energy_eV_per_atom": -0.052, "structure_is_from": "our own calculations"}], "energy_above_that_mixture_meV_per_atom": 17}, "run_times": {"relaxation_and_ground_state": ["The learned potential PET-OMat, first guess at the structure, which DFT may not use (16 atoms): 13 s on 4 vCPUs (Intel Xeon).", "Our DFT code, r²SCAN single point, 3 runs (16 atoms): from 22 s (200 k-points, light settings) to 46 s (200 k-points, spin-polarised, light settings) on 4 vCPUs (Intel Xeon), summing to 94 s.", "Our DFT code, r²SCAN single point, 9 runs (spin-polarised): from 20 s (32 atoms, 100 k-points, light settings) to 4.8 min (32 atoms, 588 k-points) on 16 vCPUs (Intel Xeon), summing to 11 min.", "Our DFT code, r²SCAN relaxation, 5 runs (spin-polarised): from 18 s (16 atoms, 196 k-points, 5 steps) to 88 s (16 atoms, 972 k-points, 4 steps) on 16 vCPUs, summing to 4.6 min.", "Our DFT code, r²SCAN single point with band energies (32 atoms, 588 k-points, bands at 112 k-points, spin-polarised): 3.0 min on 16 vCPUs (AMD EPYC).", "Our DFT code, r²SCAN single point with density of states (32 atoms, 40 k-points, 320-point k-mesh for the density of states, spin-polarised): 44 s on 16 vCPUs (AMD EPYC).", "Our DFT code, r²SCAN+SOC single point with density of states (32 atoms, 40 k-points, 320-point k-mesh for the density of states): 4.3 min on 16 vCPUs (AMD EPYC).", "Together these used 6.4 vCPU-hours."]}}